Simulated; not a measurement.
{"formula": "LaNbO4", "space_group": "I4_1/a", "property": "point defect", "of": {"defect": "W on Nb's site"}, "method": {"name": "r²SCAN supercell at one k-point, searched from several starting structures in PBEsol, relaxed in VASP, given its energies by single points in our DFT code, corrected for its size, and set against HSE06's band edges", "program": "VASP 6.6.1 for the supercells' structures, with our DFT code for their energies, our DFT code for the band edges and the permittivity, our DFT code for the search for higher spins, and pydefect 0.10.1 for the correction", "known_error": "Twenty donors' levels were 0.15 eV from measured ones on average, but the seven deeper than 0.1 eV were 0.4 off and the worst 1.4; formation energies were 0.5 eV off for Schottky and Frenkel pairs, nearly all in halides, and a like calculation of neutral oxygen vacancies was 0.8 eV off. All those tests but the oxygen vacancies' had VASP's energies for the supercells, and not our DFT code's. For those energies the cells weren't relaxed again in our DFT code, which would usually change the energies only slightly. A capture's relaxation and emission peak are more sensitive to that."}, "notes": ["Charges from +1 to −1 were calculated, in a supercell of 60 atoms whose images lie 10.3 Å apart. There, at one mean-value k-point, away from Γ, VASP relaxed eight defect structures with PBEsol, and then, with r²SCAN, the best at each charge that the defect held. A relaxation stops, often at its first step in the second functional, once it is predicted to gain under 4 meV more in the first or 8 meV in the second, and that gain is counted. One that runs out of steps may have up to 50 meV left. The size correction (after Kumagai and Oba) uses a static permittivity of 13.6 to 18.4 by axis.", "Where W has a partly filled d or f shell, its levels are less sure, since r²SCAN misplaces such a shell.", "The remaining notes are on the crystal's structure and ground state.", "In a wide-gap oxide of Ti, V, Nb, Ta, Mo or W, the gap in r²SCAN is typically 0 to 15% below the measured edge of absorption, by our tests."], "values": {"host_band_gap_eV": 5.78, "stable_charges": [1, 0, -1], "transition_levels": [{"charges": "+1/0", "above_valence_band_eV": 4.49, "below_conduction_band_eV": 1.29}, {"charges": "0/-1", "above_valence_band_eV": 5.26, "below_conduction_band_eV": 0.52}], "formation_energy_with_fermi_level_at_valence_band_top_eV": {"+1": -3.78, "0": 0.71, "-1": 5.97}, "formation_energy_with_fermi_level_in_mid_gap_eV": -0.89, "growth_for_these_energies": {"favours_the_defect": "most", "chemical_potentials_from_elements_at_0_K_eV": {"W": 0.0, "Nb": -2.49}, "in_equilibrium_with": ["elemental W", "solid La₂WO₆ from the Materials Project", "solid La₇Nb₃W₄O₃₀ from the Materials Project"]}, "unpaired_electrons": {"+1": 0, "0": 1, "-1": 2}, "capture_of_a_carrier": {"charge_before": 0, "captures": "hole", "zero_phonon_line_eV": 4.49, "relaxation_energy_eV": 1.06, "mean_phonon_energy_meV": 82, "huang_rhys_factor": 13.0, "classical_barrier_to_nonradiative_capture_eV": 2.76, "emission_peak_if_radiative_eV": 3.42, "emission_width_at_300_K_eV": 0.72}}, "structure": {"origin_choice": 2, "cell": {"a": 5.406, "c": 11.625}, "sites": [["La", "4a", 0, 0.25, 0.125], ["Nb", "4b", 0, 0.25, 0.625], ["O", "16f", 0.1609, 0.0067, 0.7109]], "relaxed_in": "r²SCAN", "starting_structure": "a calculated one from the Materials Project"}, "ground_state": {"method": "r²SCAN", "program": "our DFT code", "energy_above_hull_meV_per_atom": 0, "magnetic_order": "none"}, "notes_on_the_results": {"notes": ["Aligned by the mean electrostatic potential, HSE06's valence-band top lies 0.69 eV below r²SCAN's, and its conduction-band bottom 0.45 eV above r²SCAN's, whose gap is 4.63 eV with the supercell's settings. Unless it is said below, a deep level stays put while those edges move, so its depth changes by that edge's shift.", "The formation energies and levels are from single points in our DFT code with r²SCAN, at the same k-point, on the structures that VASP relaxed: the perfect cell's and the defect's at charges of +1, 0 and −1. The elements' energies are our DFT code's too, as the chemical potentials are. The structures, the spins, the orbitals that decide which states count and the relaxation that follows a capture are VASP's. So are r²SCAN's own gap and band edges above, and the energy by which the perfect crystal traps a carrier, which therefore compares only roughly with the energies here.", "At a charge of +1, it has 4 O at 1.80 Å, where Nb had 4 O at 1.87 Å. At a charge of 0, with one unpaired electron and 80% of the atoms' spin on one W, it has 4 O at 1.86 Å, where Nb had 4 O at 1.87 Å. At a charge of −1, with two unpaired electrons and 81% of the atoms' spin on one W, it has 4 O at 1.93 to 1.99 Å, where Nb had 4 O at 1.87 Å.", "Where a closed shell's last filled and first empty orbitals lay close in energy and were at least partly localised, our DFT code relaxed it in r²SCAN both without spin and as a triplet. For the charge of −1, where they lay 0.29 eV apart, the triplet was then relaxed in VASP too, and there it lies 0.36 eV lower than the closed shell, and so takes its place. No state with opposed spins and no net moment was sought.", "At a charge of 0 the defect can capture a hole from the valence-band top, which frees 4.49 eV. The atoms then move, by 1.9 amu^½ Å in mass-weighted distance, and give 1.06 eV to phonons, so the emission peaks at 3.42 eV. Of that relaxation, 0.37 eV is the correction for the cell's size, mostly for the ions' polarisation beyond it. The motion and its forces are only those within the cell. By the forces that set off that motion, the phonons' mean energy is 82 meV, and so the Huang–Rhys factor is 13. That makes the band 0.69 eV wide at half its height in the cold, and 0.72 eV at 300 K. The two states' parabolas cross 2.8 eV up, which is the classical barrier to capture without light. Any error in HSE06's gap passes into these energies. Stiff modes rule the phonons' mean energy, so the Huang–Rhys factor is a lower bound. The hole is taken from its band's edge, though by this method it first traps itself in this crystal, by 0.49 eV, which would lower the zero-phonon line by as much. In our tests in GaN, this method's emission peaks were 0.15 to 0.9 eV too low.", "O₂ is taken as no richer than at 1000 K and 1 bar, and all else is at 0 K. With the Fermi level less than 3.78 eV above the valence-band top its energy is below zero, so it would form until it had pushed the Fermi level back.", "By this method, the last electron at a charge of −1 is bound hardly more deeply, if at all, than one that traps itself in the perfect crystal, which gains 0.74 eV with its self-interaction avoided. So it may belong or pass to the host, and that charge may not be stable. Each charge's spin was chosen in PBEsol, unless a triplet was run as above, and at a k-point that splits degenerate levels, so a higher one may be the true one. Only the nearest neighbours are listed, so longer bonds may be left out. In such a compound of Nb, HSE06's gap may be too wide as well as too narrow, and the levels' depths err with it. The edges' error also passes into the formation energies of charged states, and of those with a shallow or localised carrier."]}, "run_times": {"this_property": ["Our DFT code, r²SCAN single point, 5 runs: from 7 s (12 atoms, 75 k-points) to 64 s (60 atoms, 1 k-point, spin-polarised, charged cell) on 4 vCPUs, summing to 3.0 min.", "Our DFT code, HSE06 single point with band energies (12 atoms, 32 k-points, bands at 4 k-points): 38 s on 16 vCPUs (AMD EPYC).", "Our DFT code, r²SCAN single point with band energies (12 atoms, 128 k-points, bands at 4 k-points): 9 s on 4 vCPUs (AMD EPYC).", "Our DFT code, r²SCAN DFPT Γ-point phonons, permittivity and Born charges with their ground state (12 atoms, 75 k-points, further k-points of its own for the field's response): 29 s on 16 vCPUs (AMD EPYC).", "pydefect, finite-size charge corrections, 11 runs: 2 to 3 s each on 4 vCPUs (AMD EPYC), summing to 30 s.", "Our DFT code, r²SCAN relaxation of a supercell's atoms, to compare its spins, 2 runs (60 atoms, 1 k-point): 89 s (6 steps) and 4.6 min (spin-polarised, 7 steps) on 4 vCPUs (Intel Xeon).", "Its runs, timed or not, include those on the perfect crystal, and any on an element, but not those behind its hull of competing phases."]}}